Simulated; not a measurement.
{"material": "R-3m PtCoO₂(01-12) on Fd-3m LiGa(110)", "family": "joints between two conductors", "design": {"substrate": "LiGa", "film": "PtCoO2", "fit": 1}, "method": "One abrupt interface between two stoichiometric slabs in vacuum, at 0 K, with the film strained to the substrate. Indices are on the axes of each space group's standard setting. Each crystal was relaxed beforehand in r²SCAN+rVV10 in VASP. The learned potential PET-MAD ranked its faces and endings, and with D3 chose the arrangement, and but for magnetic metals and some other magnets set the film's thinning and inner displacements and each slab's far face, which DFT holds as they are. r²SCAN+rVV10 in our DFT code (PAW, 480 eV, dipole correction) relaxed up to 6 Å on each side of the interface, and the same atoms of each slab alone, for up to three pairs of endings. The values are those of the pair with the highest work of separation less the cost of its two cuts, which is the potential's less what the bare slabs gain in DFT.", "check_against_measurements": {"summary": "The works were compared with published values for 30 pairs. The 6 pairs of solid elements, whose values rest on estimated surface energies, were 0.27 J/m² off (root mean square), but the 24 of a metal on a carbide, nitride or boride, mostly measured as liquid drops and then raised by 28% (the median by which the solid metals' calculated surface energies exceed their liquids' measured surface tensions), were 1.3 J/m² too high on average, and their differences hardly beat predicting none (1.15 against 1.26 J/m²). The work functions of 41 faces, nearly all of elements, were 0.31 eV off, and 0.11 eV too low on average. Works between other compounds, and the distance, are unchecked. About a fifth of the library was added after this comparison: most of its magnets, ordered alloys and semimetals, every crystal of over 24 atoms, and those with Pr, Nd or a noble gas.", "properties": {"work of separation": {"bar": "missed, with an error in a change of 1.18 J/m², against a bar of 0.45 and 1.44 for predicting no change", "least_change_taken_as_resolved": "1.45 J/m²"}, "contact potential": {"bar": "missed, with an error in a change of 0.41 eV, against a bar of 0.30 and 0.82 for predicting no change", "least_change_taken_as_resolved": "0.45 eV"}}}, "warnings": ["Nothing tests how far the two crystals would react in time, or whether this interface could be grown. Other faces, endings or oxygen contents can give very different values."], "substrate": {"formula": "LiGa", "space_group": "Fd-3m", "lattice_lengths_A": [6.139, 6.139, 6.139], "face": "(110)", "cells_in_the_ending": 1, "outer_planes_before_relaxing": "Li₂Ga₂, Li₂Ga₂ at 2.2 Å", "on_the_relaxed_bare_face": "each element's outermost atom lies at a depth of 0.0 Å for Li and 0.4 Å for Ga", "bare_work_function_eV": 4.09}, "film": {"formula": "PtCoO2", "space_group": "R-3m", "lattice_lengths_A": [2.815, 2.815, 17.819], "face": "(01-12)", "cells_in_the_ending": 1, "outer_planes_before_relaxing": "O, PtCo at 0.5 Å, O at 1.1 Å, O at 2.4 Å", "on_the_relaxed_bare_face": "each element's outermost atom lies at a depth of 0.0 Å for O, 0.5 Å for Co and 0.6 Å for Pt", "note": "The lattice lengths are the unstrained crystal's, and the bare levels the strained film's.", "bare_work_function_eV": 5.03}, "fit": "3 cells of PtCoO₂(01-12) on 2 of LiGa(110), with [01-1-1] along [001], in 53.3 Å² and 108 atoms; the film is strained by +2.8% and −0.3% in the plane and −0.8% along its normal", "values": {"work_of_separation_J_per_m2": 2.5, "shortest_distance_across_A": 1.8, "contact_potential_eV": 0.94}, "standard_errors": {}, "definitions": {"work_of_separation_J_per_m2": "The energy to part the interface into two relaxed slabs, with the film still strained.", "shortest_distance_across_A": "The shortest distance between an atom of the substrate and one of the film.", "contact_potential_eV": "The film's work function less the substrate's, on the bare faces that join."}, "search": ["the learned potential PET-MAD, with D3's dispersion, relaxed 32 placings, and has a work of separation of 2.71 J/m² for this one", "LiGa ends, before relaxing and in one cell of its face, in Li₂Ga₂, Li₂Ga₂ at 2.2 Å", "PtCoO₂ ends, before relaxing and in one cell of its face, in O, PtCo at 0.5 Å, O at 1.1 Å, O at 2.4 Å"], "other_endings": [], "bonding": "shortest distance across 1.80 Å (O–Li, the film's atom first); contacts within 1.17 times their covalent radii and 0.7 Å of both atoms' shortest: O–Li 13.1 per nm² at 1.80–2.13 Å, Co–Li 5.6 per nm² at 2.31–2.51 Å, Co–Ga 3.8 per nm² at 2.44 Å, Pt–Ga 5.6 per nm² at 2.52–2.66 Å, Pt–Li 3.8 per nm² at 2.52 Å", "structure": {"cell_A": [[0.0, 6.139, 0.0], [-8.682, 0.0, 0.0], [0.0, 0.0, 38.4]], "symbols": "Li Li Ga Ga Li Li Ga Ga Li Li Ga Ga Li Li Ga Ga Li Li Ga Ga Li Li Ga Ga Li Li Ga Ga Li Li Ga Ga Li Li Ga Ga Li Li Ga Ga Li Li Ga Ga Li Li Ga Ga O Co Pt O O Co Pt O O Co Pt O O Co Pt O O Co Pt O O Co Pt O O Co Pt O O Co Pt O O Co Pt O O Co Pt O O Co Pt O O Co Pt O O Co Pt O O Co Pt O O Co Pt O", "substrate_atoms": 48, "positions_from_the_learned_potential_A": [[-4.35, 4.73, 7.7], [-2.18, 2.95, 7.68], [-2.17, 0.08, 7.95], [-4.34, 1.47, 7.95], [-2.17, 1.56, 10.12], [-4.34, 6.11, 10.12], [-4.34, 3.09, 10.07], [-2.17, 4.58, 10.07], [-4.34, 4.6, 12.28], [-2.17, 3.08, 12.28], [-2.17, 6.13, 12.29], [-4.34, 1.54, 12.29], [-2.21, 1.54, 14.47], [-4.35, 6.11, 14.5], [-4.35, 3.1, 14.51], [-2.17, 4.61, 14.49], [-4.35, 4.71, 16.83], [-2.19, 2.96, 16.71], [-2.18, 0.04, 16.64], [-4.35, 1.54, 16.64], [-1.7, 1.29, 19.24], [-4.35, 0.65, 19.09], [-4.35, 3.25, 18.91], [-2.16, 4.53, 18.73], [-0.01, 4.73, 7.7], [-6.52, 2.95, 7.68], [-6.51, 0.08, 7.95], [-0.0, 1.47, 7.95], [-6.51, 1.56, 10.12], [-0.0, 6.11, 10.12], [-0.0, 3.09, 10.07], [-6.51, 4.58, 10.07], [-0.0, 4.6, 12.28], [-6.51, 3.08, 12.28], [-6.51, 6.13, 12.29], [-8.68, 1.54, 12.29], [-6.49, 1.54, 14.47], [-0.01, 0.03, 14.43], [-0.0, 3.04, 14.44], [-6.53, 4.61, 14.49], [-0.0, 4.63, 16.46], [-6.5, 2.96, 16.72], [-6.51, 0.04, 16.65], [-0.0, 1.48, 16.61], [-7.0, 1.29, 19.23], [-0.01, 5.81, 18.68], [-0.01, 3.18, 18.55], [-6.54, 4.52, 18.74], [-0.01, 1.89, 30.72], [-7.25, 2.95, 30.23], [-0.01, 0.01, 30.18], [-0.01, 4.17, 29.8], [-7.25, 2.56, 28.43], [-0.01, 3.69, 27.95], [-7.25, 0.61, 27.91], [-7.25, 4.81, 27.43], [-0.01, 3.17, 26.13], [-7.25, 4.3, 25.62], [-0.01, 1.23, 25.62], [-0.01, 5.43, 25.1], [-7.25, 3.8, 23.8], [-0.01, 4.93, 23.27], [-7.26, 1.84, 23.31], [-7.26, 6.06, 22.78], [-0.01, 4.4, 21.42], [-7.22, 5.52, 20.87], [-0.01, 2.45, 20.94], [-0.01, 0.52, 20.27], [-2.91, 1.89, 30.72], [-1.46, 2.95, 30.23], [-2.91, 0.01, 30.18], [-2.9, 4.17, 29.8], [-1.46, 2.56, 28.43], [-2.91, 3.69, 27.95], [-1.46, 0.61, 27.91], [-1.46, 4.81, 27.43], [-2.91, 3.17, 26.13], [-1.46, 4.3, 25.62], [-2.91, 1.23, 25.62], [-2.9, 5.43, 25.12], [-1.45, 3.79, 23.8], [-2.89, 4.93, 23.31], [-1.45, 1.85, 23.31], [-1.45, 6.06, 22.78], [-2.9, 4.42, 21.51], [-1.49, 5.52, 20.87], [-2.94, 2.47, 21.02], [-2.96, 0.54, 20.4], [-5.8, 1.89, 30.72], [-4.35, 2.95, 30.23], [-5.8, 0.01, 30.18], [-5.8, 4.17, 29.8], [-4.35, 2.56, 28.43], [-5.8, 3.69, 27.95], [-4.36, 0.61, 27.91], [-4.35, 4.81, 27.43], [-5.8, 3.17, 26.13], [-4.35, 4.3, 25.62], [-5.8, 1.23, 25.62], [-5.8, 5.43, 25.12], [-4.35, 3.8, 23.82], [-5.82, 4.93, 23.31], [-4.35, 1.84, 23.36], [-4.35, 6.06, 22.83], [-5.81, 4.42, 21.51], [-4.35, 5.53, 21.02], [-5.77, 2.47, 21.02], [-5.75, 0.54, 20.4]], "relaxed_positions_A": [[-4.35, 4.73, 7.7], [-2.18, 2.95, 7.68], [-2.17, 0.08, 7.95], [-4.34, 1.47, 7.95], [-2.17, 1.56, 10.12], [-4.34, 6.11, 10.12], [-4.34, 3.09, 10.07], [-2.17, 4.58, 10.07], [-4.34, 4.6, 12.28], [-2.17, 3.08, 12.28], [-2.17, 6.13, 12.29], [-4.34, 1.54, 12.29], [-2.2, 1.54, 14.49], [-4.34, 6.1, 14.51], [-4.34, 3.11, 14.5], [-2.17, 4.59, 14.49], [-4.35, 4.68, 16.87], [-2.18, 2.95, 16.76], [-2.19, 0.03, 16.67], [-4.35, 1.54, 16.64], [-1.7, 1.28, 19.26], [-4.35, 0.65, 19.11], [-4.35, 3.3, 19.04], [-2.13, 4.52, 18.77], [-0.01, 4.73, 7.7], [-6.52, 2.95, 7.68], [-6.51, 0.08, 7.95], [-0.0, 1.47, 7.95], [-6.51, 1.56, 10.12], [-0.0, 6.11, 10.12], [-0.0, 3.09, 10.07], [-6.51, 4.58, 10.07], [-0.0, 4.6, 12.28], [-6.51, 3.08, 12.28], [-6.51, 6.13, 12.29], [-8.68, 1.54, 12.29], [-6.48, 1.54, 14.49], [-0.0, 0.03, 14.43], [-0.0, 3.04, 14.46], [-6.52, 4.59, 14.49], [-0.0, 4.63, 16.49], [-6.51, 2.95, 16.76], [-6.5, 0.04, 16.67], [-0.01, 1.44, 16.64], [-7.0, 1.28, 19.26], [-0.01, 5.79, 18.75], [-0.01, 3.17, 18.58], [-6.57, 4.52, 18.77], [-0.01, 1.92, 30.76], [-7.24, 2.98, 30.27], [-0.01, 0.04, 30.22], [-0.01, 4.2, 29.84], [-7.24, 2.58, 28.47], [-0.01, 3.71, 28.0], [-7.25, 0.64, 27.95], [-7.25, 4.84, 27.47], [-0.01, 3.2, 26.17], [-7.25, 4.33, 25.67], [-0.01, 1.26, 25.67], [-0.01, 5.46, 25.15], [-7.25, 3.82, 23.85], [-0.01, 4.96, 23.31], [-7.26, 1.87, 23.37], [-7.26, 6.09, 22.84], [-0.01, 4.43, 21.47], [-7.22, 5.53, 20.9], [-0.01, 2.47, 21.0], [-0.01, 0.54, 20.32], [-2.9, 1.92, 30.76], [-1.46, 2.98, 30.27], [-2.9, 0.04, 30.22], [-2.9, 4.2, 29.84], [-1.46, 2.58, 28.47], [-2.9, 3.71, 28.0], [-1.46, 0.64, 27.95], [-1.46, 4.84, 27.47], [-2.9, 3.2, 26.17], [-1.46, 4.33, 25.67], [-2.91, 1.26, 25.67], [-2.9, 5.46, 25.17], [-1.45, 3.82, 23.85], [-2.89, 4.96, 23.35], [-1.44, 1.87, 23.37], [-1.45, 6.09, 22.84], [-2.89, 4.43, 21.57], [-1.49, 5.53, 20.9], [-2.92, 2.47, 21.11], [-2.96, 0.55, 20.45], [-5.8, 1.92, 30.76], [-4.35, 2.98, 30.27], [-5.8, 0.04, 30.22], [-5.8, 4.2, 29.84], [-4.35, 2.58, 28.47], [-5.8, 3.71, 28.0], [-4.35, 0.64, 27.95], [-4.35, 4.84, 27.47], [-5.8, 3.2, 26.17], [-4.35, 4.33, 25.67], [-5.8, 1.26, 25.67], [-5.8, 5.46, 25.17], [-4.35, 3.82, 23.86], [-5.82, 4.96, 23.35], [-4.35, 1.87, 23.39], [-4.35, 6.09, 22.87], [-5.81, 4.43, 21.57], [-4.35, 5.53, 21.05], [-5.78, 2.47, 21.11], [-5.74, 0.55, 20.46]], "largest_force_eV_per_A": 0.02}, "run_times": ["structure search with the learned potential PET-MAD and D3 (108 atoms): 169 s on 16 vCPUs (AMD EPYC).", "r²SCAN+rVV10 relaxation of a slab in our DFT code, 3 runs (48 to 108 atoms): 39 to 217 s each on 16 vCPUs (AMD EPYC).", "r²SCAN+rVV10 single point of a slab in our DFT code, 3 runs (48 to 108 atoms): 48 to 176 s each on 16 vCPUs (AMD EPYC)."]}